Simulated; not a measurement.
{"formula": "Sc6FeBi2", "space_group": "P-62m", "property": "orbital make-up of the electronic states", "method": {"name": "r²SCAN, with Löwdin's projections of the states", "program": "our DFT code", "known_error": "In our tests on 61 crystals, our DFT code and VASP agreed within 0.05 eV on a centre and 1 point on a share nine times in ten, but another choice of orbitals often changes a share by 10 to 60% of itself, and typically moves a centre by 0.1 eV, or by 0.3 for an early metal's d and 0.7 for a metal's p."}, "notes": ["Our DFT code projects the states on free atoms' orbitals, made orthogonal by Löwdin's method, and our own script averages over energy, so counts and shares are approximate.", "A shell's centre is the mean energy of the middle 80% of its filled states, over all its element's atoms, and its marks are the means around their 10% and 90% points. Its count includes its share of the bonds, so a formally empty shell has one too.", "Energies are from the Fermi level, and states are counted down to −12 eV, or −17 for Sc 3d, Bi 6s and Bi 6p. A shell may have gaps between its marks, so its centre is a mean and needn't be a level. Weight in a distant band can pull a mark far out, and the centre too.", "Densities of states are of both spins, and are converged to about 5%, except beside narrow peaks and in dips. Those at the Fermi level are averaged over about 0.1 eV, so beside a steep edge they take in its tail.", "The rest of the states lies in shells that aren't named, such as most elements' outer s, or in no orbital, as between the atoms. Most metals' empty p shells aren't projected on, so their neighbours' counts and shares take in part of that weight.", "The d shell of Sc is wide enough to take in part of the neighbours' states, so its weight in the filled states and at the Fermi level can be too high.", "These states are calculated without spin–orbit coupling, which would split Bi 6p.", "The remaining notes are on the crystal's structure and ground state.", "r²SCAN puts the magnetic metals Cr, Fe and Co too low in energy beside many of their compounds, so one that has been made can seem unstable, most of all where that element is among its competing phases.", "r²SCAN can give a metal moments that are too large, or that the real one lacks, and can choose the wrong order."], "caution": "The crystal's structure or ground state is in some doubt; see the notes after the results.", "values": {"filled_shells": {"Sc 3d": {"electrons_per_atom": 1.9, "centre_eV": -1.41, "lower_mark_eV": -3.7, "upper_mark_eV": -0.2}, "Fe 3d": {"electrons_per_atom": 6.8, "centre_eV": -2.44, "lower_mark_eV": -3.2, "upper_mark_eV": -0.9}, "Bi 6s": {"electrons_per_atom": 1.7, "centre_eV": -11.49, "lower_mark_eV": -11.9, "upper_mark_eV": -9.7}, "Bi 6p": {"electrons_per_atom": 4.0, "centre_eV": -3.11, "lower_mark_eV": -4.5, "upper_mark_eV": -1.3}}, "states_at_the_fermi_level_per_eV_per_atom": 0.66, "mean_states_per_eV_per_atom_in_ranges_from_the_fermi_level": {"−1.5 to 0 eV": 0.93, "−0.3 to 0 eV": 0.72, "0 to 0.3 eV": 0.9, "0 to 1.5 eV": 1.04}, "shares_at_the_fermi_level_percent": {"Sc 3d": 81, "Fe 3d": 4, "Bi 6p": 3, "the rest": 12}, "states_at_the_fermi_level_per_eV_per_atom_of_its_element": {"Sc 3d": 0.79, "Fe 3d": 0.25, "Bi 6s": 0.007, "Bi 6p": 0.084}}, "structure": {"cell": {"a": 7.759, "c": 3.985}, "sites": [["Sc", "3f", 0.3849, 0, 0], ["Sc", "3g", 0.7674, 0, 0.5], ["Fe", "1a", 0, 0, 0], ["Bi", "2d", "1/3", "2/3", 0.5]], "relaxed_in": "r²SCAN", "starting_structure": "a calculated one, made by putting other elements into a structure from the Materials Project or the Crystallography Open Database and relaxing it with the learned potential PET-OMat"}, "ground_state": {"method": "r²SCAN", "program": "our DFT code", "energy_above_hull_meV_per_atom": 11, "magnetic_order": "ferromagnetic", "kind_of_order_is_decided_in_this_method": false}, "notes_on_the_results": {"notes": ["Within 1.5 eV of the Fermi level the density of states, per eV and atom and averaged over about 0.1 eV, is highest (1.49) at the upper end of that range. Within 1.5 eV of the Fermi level it is lowest (0.56) at −0.35 eV.", "The remaining notes are on the crystal's structure and ground state.", "The magnetic order is undecided, since the lowest states are too close to rank with confidence."]}, "run_times": {"this_property": ["Our DFT code, r²SCAN single point with density of states (9 atoms, 324 k-points, 1,700-point k-mesh for the density of states, spin-polarised): 67 s on 16 vCPUs (AMD EPYC)."]}}